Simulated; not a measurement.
{"formula": "CePtSi2", "space_group": "Cmcm", "property": "orbital make-up of the electronic states", "method": {"name": "r²SCAN, with Löwdin's projections of the states", "program": "our DFT code", "known_error": "In our tests on 61 crystals, our DFT code and VASP agreed within 0.05 eV on a centre and 1 point on a share nine times in ten, but another choice of orbitals often changes a share by 10 to 60% of itself, and typically moves a centre by 0.1 eV, or by 0.3 for an early metal's d and 0.7 for a metal's p."}, "notes": ["Our DFT code projects the states on free atoms' orbitals, made orthogonal by Löwdin's method, and our own script averages over energy, so counts and shares are approximate.", "A shell's centre is the mean energy of the middle 80% of its filled states, over all its element's atoms, and its marks are the means around their 10% and 90% points. Its count includes its share of the bonds, so a formally empty shell has one too.", "Energies are from the Fermi level, and states are counted down to −12 eV, or −17 for Ce 5d and Si 3p. A shell may have gaps between its marks, so its centre is a mean and needn't be a level. Weight in a distant band can pull a mark far out, and the centre too.", "Densities of states are of both spins, and are converged to about 5%, except beside narrow peaks and in dips. Those at the Fermi level are averaged over about 0.1 eV, so beside a steep edge they take in its tail.", "The rest of the states lies in shells that aren't named, such as most elements' outer s, or in no orbital, as between the atoms. Most metals' empty p shells aren't projected on, so their neighbours' counts and shares take in part of that weight.", "The d shell of Ce is wide enough to take in part of the neighbours' states, so its weight in the filled states and at the Fermi level can be too high.", "These states are calculated without spin–orbit coupling, which would split Ce 4f and Pt 5d.", "The remaining notes are on the crystal's structure and ground state.", "r²SCAN leaves the 4f electron of trivalent Ce at the Fermi level, which can make an insulator a metal. A partly filled 4f shell has several states in r²SCAN, and a calculation can end in one that is up to 0.1 eV per atom above the lowest.", "r²SCAN can give a metal moments that are too large, or that the real one lacks, and can choose the wrong order."], "structure": {"cell": {"a": 4.294, "b": 16.749, "c": 4.235}, "sites": [["Ce", "4c", 0, 0.1043, 0.25], ["Pt", "4c", 0, 0.3201, 0.25], ["Si", "4c", 0, 0.4643, 0.25], ["Si", "4c", 0, 0.7509, 0.25]], "relaxed_in": "r²SCAN", "starting_structure": "a measured one from the Crystallography Open Database"}, "values": {"filled_shells": {"Ce 5d": {"electrons_per_atom": 2.3, "centre_eV": -2.75, "lower_mark_eV": -8.2, "upper_mark_eV": -0.5}, "Ce 4f": {"electrons_per_atom": 1.1, "centre_eV": -0.39, "lower_mark_eV": -2.1, "upper_mark_eV": -0.1}, "Pt 5d": {"electrons_per_atom": 8.9, "centre_eV": -4.71, "lower_mark_eV": -6.8, "upper_mark_eV": -2.5}, "Si 3p": {"electrons_per_atom": 2.8, "centre_eV": -3.69, "lower_mark_eV": -7.5, "upper_mark_eV": -0.9}}, "states_at_the_fermi_level_per_eV_per_atom": 0.68, "mean_states_per_eV_per_atom_in_ranges_from_the_fermi_level": {"−1.5 to 0 eV": 0.61, "−0.3 to 0 eV": 0.8, "0 to 0.3 eV": 0.49, "0 to 1.5 eV": 1.77}, "shares_at_the_fermi_level_percent": {"Ce 4f": 55, "Ce 5d": 18, "Si 3p": 14, "Pt 5d": 6, "the rest": 7}, "states_at_the_fermi_level_per_eV_per_atom_of_its_element": {"Ce 5d": 0.49, "Ce 4f": 1.49, "Pt 5d": 0.15, "Si 3p": 0.19}}, "ground_state": {"method": "r²SCAN", "program": "our DFT code", "energy_above_hull_meV_per_atom": 0, "magnetic_order": "antiferromagnetic"}, "notes_on_the_results": {"notes": ["Within 1.5 eV of the Fermi level the density of states, per eV and atom and averaged over about 0.1 eV, is highest (4.89) at +1.45 eV. Within 1.5 eV of the Fermi level it is lowest (0.44) at +0.20 eV."]}, "run_times": {"this_property": ["Our DFT code, r²SCAN single point with density of states, with its SCF unconverged (16 atoms, 180 k-points, 968-point k-mesh for the density of states, spin-polarised): 6.7 min on 16 vCPUs (AMD EPYC).", "Our DFT code, r²SCAN single point with density of states (16 atoms, 180 k-points, 968-point k-mesh for the density of states, spin-polarised): 7.7 min on 32 vCPUs (AMD EPYC).", "Together these used 5.9 vCPU-hours."]}}